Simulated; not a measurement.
{"formula": "Ba6ThO8", "space_group": "Fm-3m", "property": "relaxed structure and formation energy", "method": {"name": "r²SCAN", "program": "our DFT code", "known_error": "On oxides and halides in our tests, it missed measured formation enthalpies by 0.07 eV per atom and volumes by 1% on average. Its competing phases and elements may have used any of our builds. Put on one zero, their energies agreed within 0.13 meV per atom in nine of ten, but about one magnetic run in fifty ended in another state."}, "notes": ["A learned potential took the relaxation's first steps, and DFT finished it. No distortion of lower symmetry was looked for, except any that an order of spins or orbitals brings, so the crystal may be unstable against one.", "The values with spin–orbit coupling rest on a further run, with no atom moved. All the others leave it out. In our tests on ThN and ThTe, the coupling raised the formation energy by 0.01 eV per atom in our DFT code, but by 0.06 and 0.03 in VASP.", "The hull is built from a list of measured and predicted phases of these elements, in the same method. Most of those were relaxed by a learned potential and then loosely by DFT, which in a few left the potential's cell as it was.", "In our tests the cohesive energies of Th to Cm missed by up to 1 eV per atom.", "A label such as O1 counts that element's sites, in the structure's order.", "The formation energy is relative to bcc Ba, fcc Th and O₂ molecules.", "Our list of phases has no other structure of this formula, so none was compared.", "Thorium has no stable isotope, so this crystal is radioactive.", "The gap in r²SCAN is typically 20 to 30% too narrow, by our tests.", "With spin–orbit coupling a gap in r²SCAN is usually too narrow, so it needn't be nearer the real one than the gap without."], "values": {"formation_energy_eV_per_atom": -3.025, "energy_above_hull_meV_per_atom": 32, "cohesive_energy_eV_per_atom": 5.75, "band_gap_eV": 3.13, "gap_is_direct": true, "least_direct_gap_eV": 3.13, "density_g_per_cm3": 5.93, "volume_Å3_per_atom": 22.12, "magnetic_order": "none", "formation_energy_with_spin_orbit_eV_per_atom": -3.027, "band_gap_with_spin_orbit_eV": 2.91, "least_direct_gap_with_spin_orbit_eV": 2.91, "dimensions_of_bonding": 3, "is_polar": false, "nearest_neighbours_Å": {"Th–O": 2.34, "Ba–O": 2.75}, "neighbours": {"Ba": "6 O (2 at 2.75 and 4 at 2.78 Å) [BaO₆ octahedron, angles 73 to 107°]", "Th": "6 O at 2.34 Å [ThO₆ octahedron]", "O1": "6 Ba at 2.75 Å", "O2": "1 Th at 2.34 Å and 4 Ba at 2.78 Å"}, "shortest_distances_of_other_pairs_Å": {"Ba–Ba": 3.89, "Ba–Th": 3.89}, "lowest_mixture_of_other_formulas": [{"formula": "BaO", "space_group": "Fm-3m", "share_of_atoms": 0.533, "formation_energy_eV_per_atom": -2.759, "structure_is_from": "the Materials Project"}, {"formula": "Ba2ThO4", "space_group": "Pbam", "share_of_atoms": 0.467, "formation_energy_eV_per_atom": -3.398, "structure_is_from": "Alexandria"}], "energy_above_that_mixture_meV_per_atom": 32}, "structure": {"cell": {"a": 10.99}, "sites": [["Ba", "24d", 0, 0.25, 0.25], ["Th", "4a", 0, 0, 0], ["O", "8c", 0.25, 0.25, 0.25], ["O", "24e", 0.2126, 0, 0]], "relaxed_in": "r²SCAN", "before_relaxation": {"source": "a calculated one from the Alexandria database", "space_group": "Fm-3m", "cell": {"a": 11.102}, "sites": [["Ba", "24d", 0, 0.25, 0.25], ["Th", "4a", 0, 0, 0], ["O", "8c", 0.25, 0.25, 0.25], ["O", "24e", 0.2116, 0, 0]]}}, "notes_on_the_results": {"notes": ["Through its 6 O, Ba shares edges with 8 Ba and 2 Th, and corners with 6 Ba (Ba–O–Ba 163 to 180°). Through its 6 O, Th shares edges with 12 Ba.", "The relaxed crystal is itself among the listed phases, one from Alexandria.", "No moments survive from a start with parallel spins.", "The band gap is direct, at Γ."]}, "run_times": {"relaxation_and_ground_state": ["The learned potential PET-MAD, first guess at the structure, which DFT may not use (15 atoms): 10 s on 4 vCPUs (AMD EPYC).", "Our DFT code, r²SCAN single point, 2 runs (15 atoms): 6 s (5×5×5 k-mesh) and 7 s (3×3×3 k-mesh, spin-polarised) on 4 vCPUs.", "Our DFT code, r²SCAN relaxation (15 atoms, 3×3×3 k-mesh, 4 steps): 8 s on 4 vCPUs (Intel Xeon 6975P-C).", "Our DFT code, r²SCAN single point with band energies, 2 runs (15 atoms, 3×3×3 k-mesh): 4 s (bands at 2 k-points) and 23 s (bands at 20 k-points) on 4 vCPUs (Intel Xeon).", "Our DFT code, r²SCAN single point (15 atoms, 16 k-points): 11 s on 4 vCPUs (Intel Xeon Platinum 8488C).", "Our DFT code, r²SCAN+SOC single point with band energies (15 atoms, 16 k-points, bands at 7 k-points): 17 s on 4 vCPUs (Intel Xeon 6975P-C).", "Our DFT code, r²SCAN+SOC single point with band energies (15 atoms, 16 k-points, with a search for the band edges over many further k-points): 8 s on 16 vCPUs (Intel Xeon 6975P-C).", "Together these used 7.9 vCPU-minutes."]}}